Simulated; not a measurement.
{"formula": "Ba3CaIr2O9", "space_group": "P-3m1", "property": "relaxed structure and formation energy", "method": {"name": "r²SCAN", "program": "Our DFT code, and our DFT code for spin–orbit coupling, in r²SCAN's locally collinear form", "known_error": "On oxides and halides in our tests, it missed measured formation enthalpies by 0.07 eV per atom and volumes by 1% on average. Its competing phases and elements may have used any of our builds. Put on one zero, their energies agreed within 0.13 meV per atom in nine of ten, but about one magnetic run in fifty ended in another state."}, "notes": ["A learned potential took the relaxation's first steps, and DFT finished it. No distortion of lower symmetry was looked for, except any that an order of spins or orbitals brings, so the crystal may be unstable against one.", "The values with spin–orbit coupling rest on a further run, with no atom moved and the spins started along c. All the others leave it out. In our tests on six compounds, our DFT code and VASP differed by 0.01 eV per atom on average in the coupling's effect on the formation energy.", "The hull is built from a list of measured and predicted phases of these elements, in the same method. Most of those were relaxed by a learned potential and then loosely by DFT, which in a few left the potential's cell as it was.", "In our tests the cohesive energies of 22 transition metals missed by 0.4 eV per atom on average, and a compound carries its elements' errors in proportion.", "The states at the Fermi level are averaged over about 0.1 eV.", "A label such as Ba1 counts that element's sites, in the structure's order.", "The formation energy is relative to bcc Ba, fcc Ca, fcc Ir and O₂ molecules.", "Without a U, r²SCAN can turn an insulating oxide or halide with moments into a metal.", "The magnetic orders were compared without spin–orbit coupling, which is strong on Ir, and can change which is lowest.", "r²SCAN can give a metal moments that are too large, or that the real one lacks, and can choose the wrong order."], "caution": "Some of these results are doubtful; see the notes after them.", "structure": {"cell": {"a": 5.826, "c": 7.165}, "sites": [["Ba", "1a", 0, 0, 0], ["Ba", "2d", "1/3", "2/3", 0.3349], ["Ca", "1b", 0, 0, 0.5], ["Ir", "2d", "1/3", "2/3", 0.8416], ["O", "3e", 0.5, 0, 0], ["O", "6i", 0.1787, 0.8213, 0.6861]], "relaxed_in": "r²SCAN", "before_relaxation": {"source": "a calculated one from the Materials Project", "space_group": "P-3m1", "cell": {"a": 5.837, "c": 7.181}, "sites": [["Ba", "1a", 0, 0, 0], ["Ba", "2d", "1/3", "2/3", 0.3346], ["Ca", "1b", 0, 0, 0.5], ["Ir", "2d", "1/3", "2/3", 0.841], ["O", "3e", 0.5, 0, 0], ["O", "6i", 0.1786, 0.8214, 0.6857]]}}, "values": {"formation_energy_eV_per_atom": -2.202, "energy_above_hull_meV_per_atom": 2, "cohesive_energy_eV_per_atom": 5.4, "band_gap_eV": 0.0, "states_at_fermi_level_per_eV_per_atom": 0.16, "unenhanced_sommerfeld_coefficient_mJ_per_K2_per_mol_of_atoms": 0.38, "density_g_per_cm3": 7.73, "volume_Å3_per_atom": 14.04, "magnetic_order": "antiferromagnetic", "kind_of_order_is_decided_in_this_method": false, "net_moment_μB_per_formula_unit": 0.0, "formation_energy_with_spin_orbit_eV_per_atom": -2.217, "band_gap_with_spin_orbit_eV": 0.0, "states_at_fermi_level_with_spin_orbit_per_eV_per_atom": 0.2, "dimensions_of_bonding": 3, "is_polar": false, "nearest_neighbours_Å": {"Ir–O": 1.92, "Ca–O": 2.24, "Ba–O": 2.88}, "neighbours": {"Ba1": "12 O (6 at 2.88 and 6 at 2.91 Å) [BaO₁₂ cuboctahedron]", "Ba2": "12 O (6 at 2.92, 3 at 2.93 and 3 at 2.96 Å) [BaO₁₂ cuboctahedron]", "Ca": "6 O at 2.24 Å [CaO₆ octahedron]", "Ir": "6 O (3 at 1.92 and 3 at 2.03 Å) [IrO₆ octahedron]", "O1": "2 Ir at 2.03 Å (180° apart) and 4 Ba (2 at 2.91 and 2 at 2.93 Å)", "O2": "1 Ir at 1.92 Å, 1 Ca at 2.24 Å and 4 Ba (1 at 2.88, 2 at 2.92 and 1 at 2.96 Å)"}, "shortest_distances_of_other_pairs_Å": {"Ba–Ir": 3.53, "Ba–Ca": 3.57}, "lowest_mixture_of_other_formulas": [{"formula": "Ba2CaIrO6", "space_group": "Fm-3m", "share_of_atoms": 0.667, "formation_energy_eV_per_atom": -2.393, "structure_is_from": "the Materials Project"}, {"formula": "BaIrO3", "space_group": "Pnma", "share_of_atoms": 0.333, "formation_energy_eV_per_atom": -1.826, "structure_is_from": "our own calculations"}], "energy_above_that_mixture_meV_per_atom": 2}, "notes_on_the_results": {"notes": ["Through its 12 O, Ba1 shares faces with 6 Ba, 2 Ca and 6 Ir, and corners with 12 Ba. Through its 12 O, Ba2 shares faces with 6 Ba, 3 Ca and 5 Ir, and corners with 12 Ba. Through its 6 O, Ca shares faces with 8 Ba, and corners with 6 Ir. Through its 6 O, Ir shares faces with 8 Ba, and corners with 3 Ca and 3 Ir (Ir–O–Ir 180°).", "The BaIrO₃ in the mixture lies 11 meV per atom below a measured form, which is in space group C2/m (COD 4124001).", "Another structure of this formula, one from the Materials Project in space group C2/c, lies 7 meV per atom above the crystal.", "The relaxed crystal is itself among the listed phases, one from the Materials Project, and the Materials Project or the COD lists a sample in its space group.", "The magnetic order is undecided, since the lowest states are too close to rank with confidence.", "The Ir ions lie on a symmetry axis and, by a rough count from the net moment, may have their d level partly filled, and no run started from a Jahn–Teller distortion that alternates from ion to ion. So r²SCAN could have missed a gap that needs such a distortion, or an order of the orbitals or charges.", "By the formula's charges, its Ir has four 5d electrons, and in an octahedron spin–orbit coupling usually leaves such an ion with no moment (J = 0). So the real crystal may well have no moments on Ir, and no order of them. In our tests K₂OsBr₆ and Ba₂YIrO₆ kept their moments even with the coupling, though both are really non-magnetic (Warzanowski et al., doi:10.1103/PhysRevB.108.125120, 2023; and Hammerath et al., arXiv:1707.06027, 2017).", "With spin–orbit coupling, Ir's spin density can point many ways within each atom, and r²SCAN has no unique form for that. The run with it takes the locally collinear form, which follows the spin's direction at each point. The gap and Ir's spin can depend strongly on that choice, and on the code. The projected form, which is our DFT code's default and takes only the spin along one axis, tends to give narrower gaps, and the multicollinear form wider ones. None is known to be the most accurate. We haven't tested this form's energies or densities of states against another code."]}, "run_times": {"relaxation_and_ground_state": ["Our DFT code, r²SCAN single point, 3 runs (15 atoms): from 9 s (144 k-points, light settings) to 14 s (144 k-points, spin-polarised, light settings) on 4 vCPUs (AMD EPYC), summing to 36 s.", "Our DFT code, r²SCAN single point, 12 runs (spin-polarised): from 11 s (30 atoms, 72 k-points, light settings) to 78 s (60 atoms, 144 k-points) on 16 vCPUs (AMD EPYC), summing to 4.6 min.", "Our DFT code, r²SCAN relaxation, 2 runs (spin-polarised): 13 s (15 atoms, 243 k-points, 6 steps) and 57 s (60 atoms, 54 k-points, 5 steps) on 16 vCPUs (AMD EPYC).", "Our DFT code, r²SCAN single point (15 atoms, 144 k-points, spin-polarised, light settings): 50 s on 4 vCPUs (AMD EPYC).", "Our DFT code, r²SCAN single point with band energies (30 atoms, 288 k-points, bands at 99 k-points, spin-polarised): 46 s on 16 vCPUs (AMD EPYC).", "Our DFT code, r²SCAN single point (30 atoms, 50 k-points, with the density of states on a finer mesh, spin-polarised): 4.1 min on 16 vCPUs (Intel Xeon).", "Our DFT code, r²SCAN+SOC single point (30 atoms, 50 k-points, with the density of states on a finer mesh): 5.3 min on 16 vCPUs (Intel Xeon).", "Together these used 4.4 vCPU-hours."]}}